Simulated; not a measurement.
{"formula": "Zr2Br3Cl", "space_group": "Pmn2_1", "property": "Bader charges", "method": {"name": "r²SCAN+rVV10, with Bader's analysis of the density", "program": "our DFT code", "known_error": "In our tests on over 100 crystals, our DFT code's and VASP's mean charges of an element differed by 0.01 e in the median, and by about 0.3 e at most, in perchlorates, where our DFT code's match a calculation with all the electrons."}, "notes": ["A Bader charge is not an oxidation state: in a salt it's usually smaller, and in an alloy it also counts how the atoms share the space.", "Our own script averages the atoms' charges, and gives any maximum of the density on a bond between two like atoms of a non-metal or metalloid to those atoms."], "caution": "The crystal's structure or ground state is in some doubt; see the notes after the results.", "structure": {"cell": {"a": 3.441, "b": 6.351, "c": 13.803}, "sites": [["Zr", "2a", 0, 0.0097, 0], ["Zr", "2a", 0, 0.5941, 0.4936], ["Br", "2a", 0, 0.2178, 0.382], ["Br", "2a", 0, 0.2872, 0.8484], ["Br", "2a", 0, 0.8733, 0.6454], ["Cl", "2a", 0, 0.6316, 0.0985]], "relaxed_in": "r²SCAN+rVV10", "starting_structure": "a calculated one, made by putting other elements into a structure from the Materials Project or the Crystallography Open Database and relaxing it with the learned potential PET-OMat"}, "values": {"mean_charges_e": {"Zr": 1.37, "Br": -0.66, "Cl": -0.75}, "mean_basin_volumes_Å3": {"Zr": 15.8, "Br": 30.7, "Cl": 27.1}}, "ground_state": {"method": "r²SCAN+rVV10", "program": "our DFT code", "energy_above_hull_meV_per_atom": 23, "magnetic_order": "none"}, "notes_on_the_results": {"notes": ["The remaining notes are on the crystal's structure and ground state.", "At its size, the gap in r²SCAN+rVV10 is typically 20 to 40% too narrow, by our tests, and can be under half the real one."]}, "run_times": {"this_property": ["Our DFT code, r²SCAN+rVV10 single point with Bader charges (12 atoms, 140 k-points): 54 s on 4 vCPUs (Intel Xeon)."]}}